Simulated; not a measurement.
{"formula": "Ba2BiInSe5", "space_group": "Cmc2_1", "property": "an insulator's optical gap, which is its quasiparticle gap less the exciton's binding", "method": {"name": "G₀W₀ with the Wannier–Mott model, starting from the crystal as relaxed in r²SCAN+rVV10", "program": "dft", "as_run": ["Optical gap by G₀W₀, with the Wannier–Mott model in place of the Bethe–Salpeter equation, in the DFT code, from r²SCAN's states on its structure from r²SCAN+rVV10. Spin–orbit coupling, phonons and the ions' screening are left out."], "by_quantity": ["optical gap: G₀W₀ and the Wannier–Mott model, for the lowest exciton, which may be dark or indirect; estimated for the indirect exciton, with the direct one at 2.32 eV, and with the binding by the Wannier–Mott model"], "in_general": "The lowest singlet exciton's binding energy is taken off G₀W₀'s gap from r²SCAN, which copper can make 1 eV too low. Spin–orbit coupling, phonons and the ions' screening are left out. The result missed 45 measured optical gaps above 3 eV by 0.4 eV on average, against HSE06's 0.8. It was 0.3 eV too high in d⁰ and f⁰ oxides under 5 eV, probably partly because our basis is incomplete, and averaged 0.3 too low above 5 eV. The DFT code calculates the quasiparticle levels and solves the equation. Our own scripts extrapolate both in k-points and basis, subtract the binding from the gap, and use the Wannier–Mott formula for an exciton that is too wide.", "caveats": ["No parameter was fitted to measurement, but r²SCAN is G₀W₀'s usual start here because it came nearest to measured gaps in tests, which may have included this crystal."]}, "notes": ["Optical gap by G₀W₀, with the Wannier–Mott model in place of the Bethe–Salpeter equation, in the DFT code, from r²SCAN's states on its structure from r²SCAN+rVV10. Spin–orbit coupling, phonons and the ions' screening are left out."], "values": {"optical_gap_by_G₀W₀_and_the_Wannier–Mott_model_in_eV": "2.03 (estimated for the indirect exciton, with the direct one at 2.32 eV, and with the binding by the Wannier–Mott model)", "energy_of_the_lowest_direct_exciton_by_G₀W₀_and_the_Wannier–Mott_model_in_eV": 2.32, "excess_of_the_least_direct_gap_over_the_band_gap_by_G₀W₀_before_the_exciton_in_eV": 0.29, "binding_energy_of_the_exciton_that_the_optical_gap_counts_in_eV": "0.05 (by the Wannier–Mott model)", "band_gap_by_G₀W₀_before_the_exciton_in_eV": 2.08, "is_found_to_have_a_dark_or_weak_lowest_exciton_with_no_bright_line_within_0.4_eV_(counted_as_no_if_its_brightness_isn't_calculated)": false}, "structure": {"cell": {"a": 4.325, "b": 19.093, "c": 13.23}, "sites": [["Ba", "4a", 0, 0.1134, 0], ["Ba", "4a", 0, 0.129, 0.3735], ["Bi", "4a", 0, 0.2163, 0.6632], ["In", "4a", 0, 0.442, 0.2438], ["Se", "4a", 0, 0.045, 0.6322], ["Se", "4a", 0, 0.2847, 0.0177], ["Se", "4a", 0, 0.3125, 0.32], ["Se", "4a", 0, 0.3585, 0.6843], ["Se", "4a", 0, 0.4957, 0.914]], "relaxed_in": "r²SCAN+rVV10", "starting_structure": "a measured one from the Crystallography Open Database"}, "notes_on_the_results": {"notes": ["Band gap by G₀W₀: 2.08 eV, indirect, from a point near k = (0.26, 1, 0) to Γ. The least direct gap is 2.37 eV, at Γ. Here k is in the reciprocal axes of the conventional cell.", "The bands' curvature at r²SCAN's least direct gap suggests an exciton with a radius of 20 Å, too wide for the equation's k-meshes, so the equation wasn't tried. The Wannier–Mott model stands in, with r²SCAN's masses and an electronic permittivity of 7.35 by perturbation theory. It gives a binding energy of 0.05 eV. The exciton's brightness isn't calculated.", "Optical gap: 2.03 eV, with a numerical error of about 0.07 eV. That is an estimate of the indirect exciton's energy. Only the direct exciton is calculated, which lies at 2.32 eV, and the indirect one is taken to be bound as strongly. Light makes an indirect exciton only with a phonon, so absorption begins weakly.", "Spin–orbit coupling narrows r²SCAN's gap by 0.10 eV, which isn't included."], "on_the_method": {"caveats": ["The bands' curvature at r²SCAN's least direct gap suggests an exciton with a radius of 20 Å, too wide for the equation's k-meshes, so the equation wasn't tried. The Wannier–Mott model stands in, with r²SCAN's masses and an electronic permittivity of 7.35 by perturbation theory. It gives a binding energy of 0.05 eV.", "Optical gap: 2.03 eV, with a numerical error of about 0.07 eV. That is an estimate of the indirect exciton's energy."], "uncertainty_of_the_calculation": {"optical gap": "0.07 eV"}}}, "run_times": {"this_calculation": ["G₀W₀@r²SCAN quasiparticle energies with their ground state, 3 runs (18 atoms): from 2.6 min (3 k-points, 1,479 bands, 105 eV screening cutoff) to 3.0 min (5 k-points, 1,368 bands, 100 eV screening cutoff) on 4 vCPUs, summing to 8.4 min.", "G₀W₀@r²SCAN quasiparticle energies with their ground state, 2 runs (18 atoms): 92 s (10 k-points, 1,368 bands, 100 eV screening cutoff) and 4.7 min (3 k-points, 2,773 bands, 165 eV screening cutoff) on 16 vCPUs.", "G₀W₀@r²SCAN quasiparticle energies with their ground state (18 atoms, 3 k-points, 5,344 bands, 260 eV screening cutoff): 3.9 min on 60 vCPUs (AMD EPYC).", "r²SCAN+rVV10 single point with band energies (18 atoms, 20 k-points, bands at 3 k-points): 37 s on 4 vCPUs (Intel Xeon).", "r²SCAN single point, 2 runs (18 atoms): 53 s (20 k-points) and 2.5 min (80 k-points) on 4 vCPUs (Intel Xeon).", "r²SCAN single point with band energies, 2 runs (18 atoms): 37 s (20 k-points, bands at 48 k-points) and 38 s (80 k-points, bands at 53 k-points) on 16 vCPUs (AMD EPYC).", "r²SCAN single point with band energies, 3 runs (18 atoms, 20 k-points): from 54 s (bands at 1 k-point) to 79 s (bands at 10 k-points) on 4 vCPUs (Intel Xeon), summing to 3.4 min.", "r²SCAN DFPT permittivity and Born charges with their ground state (18 atoms, 81 k-points, 864-point k-mesh for the field's response in a reduced basis): 17 min on 32 vCPUs (Intel Xeon).", "r²SCAN+SOC single point with band energies (18 atoms, 20 k-points, with a search for the band edges over many further k-points): 2.0 min on 16 vCPUs (Intel Xeon).", "Together these used 16 vCPU-hours."]}}